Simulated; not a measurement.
{"material": "amorphous TiO₂ on InP", "family": "amorphous insulators on silicon, germanium and other cubic channels", "design": {"channel": "InP", "host": "Ti", "guest": null, "share": 0.1, "nitrogen": 0}, "what": "one periodic stack of amorphous TiO₂ and InP(001), with two interfaces", "formula": "In48Ti48O108P40", "method": "A stack is periodic, with two abrupt interfaces on InP(001), and has no native oxide, interlayer, hydrogen or fixed charge. Both of the channel's faces end in In. The insulator has just enough extra anions to take the electrons of the faces' cut bonds. The insulator was melted and quenched between the faces by the learned potential PET-MAD, with every mass set to 25 u, under restraints that keep the channel whole, its back bonds free of anions, the anions apart and the film unpolarised. Then r²SCAN relaxed it for up to about eight steps at one k-point, with the channel's inner planes held, and lined up the two sides by the potentials at their atoms. The insulator's edges are medians over 6 cells of the glass alone, which PET-MAD quenched and r²SCAN relaxed. They are from PBE0 with 1/ε∞ of exact exchange, in one snapshot of PET-MAD's zero-point and 300 K vibrations. The channel's edges are HSE06's at r²SCAN's lattice, with the valence edge raised as spin–orbit coupling raises r²SCAN's. The code is our DFT code, but for the channel's lattice and spin–orbit shift and the glass's ε∞, which are VASP's.", "check_against_measurements": {"summary": "This method failed its check, against internal photoemission from one group on 12 channels and photoemission from seven groups on silicon. Between channels, a change in the insulator's conduction edge over the channel's valence edge was 0.68 eV off (root mean square), where 0.5 was allowed and predicting no change gives 0.70. A change of insulator was 0.69 eV off for electrons, against 0.64, and 0.87 for holes, against 0.92. Without silica, both were about twice as far off as predicting no change. Against internal photoemission, the conduction edges of insulators other than silica lay 0.5 eV too low on silicon, on average, and 0.5 eV too high on germanium. Barriers for holes were 0.7 eV too high on average, and Al₂O₃'s and HfO₂'s on silicon 0.9 to 2.3 eV too high. Nine of the alloy channels weren't compared, SiGe among them. The channel's gap, which the barrier for electrons subtracts, is unchecked, as are the density, the permittivity and the bonds.", "properties": {}}, "caveats": ["The potential feels no long-range field, and it sets where the ions near the interface end up, and so the interface's dipole. Melting eight pairs again in r²SCAN moved their mean barriers by up to 0.7 eV, and the standard errors leave that out.", "A stack has a gap if r²SCAN gives it over 0.3 eV at its one k-point. The others are averaged in, and the mean is unsound if they are the majority.", "By our own rule, a cell is partly crystallised if its cations' strongest Bragg peak is over half a perfect crystal's. Glassy ones have 0.15 to 0.4 of it, and some lie between.", "The hybrid's gaps of these glasses can miss those of real films by about 2 eV either way. Silica's is 9.9 eV against a measured 8.9 (Afanas'ev and Stesmans, 2000)."], "this_stack": {"electron_barrier_ev": 1.356, "hole_barrier_ev": 1.976, "r2scan_gap_at_one_k_point_ev": 1.758}, "mean_of_all_stacks": {"electron_barrier_ev": 1.277, "hole_barrier_ev": 2.055, "percent_with_a_gap": 100.0}, "partly_crystallised": false, "strongest_bragg_peak_of_the_cations": 0.233, "mean_atom_of_the_channel_faces": {"bonds_to_insulator_anions": 2.5, "bonds_to_insulator_cations": 0.312, "bonds_along_the_face": 0.0, "share_with_under_four_bonds": 0.0}, "largest_force_left_ev_angstrom": 0.731, "quench_ps": 14.1, "structure_from_learned_potential": {"lattice_angstrom": [[11.81, 0.0, 0.0], [0.0, 11.81, 0.0], [0.0, 0.0, 31.757]], "sites_fractional": [["In", 0.0102, 0.0087, 0.4753], ["In", 0.264, 0.2793, 0.4565], ["In", 0.9651, 0.4606, 0.4744], ["In", 0.2907, 0.7846, 0.4726], ["In", 0.4849, 0.0218, 0.469], ["In", 0.7375, 0.2527, 0.4677], ["In", 0.5073, 0.4986, 0.4528], ["In", 0.7601, 0.7558, 0.4606], ["P", 0.114, 0.3876, 0.4191], ["P", 0.3695, 0.1295, 0.414], ["P", 0.1358, 0.8802, 0.4266], ["P", 0.3727, 0.6359, 0.4191], ["P", 0.6352, 0.3721, 0.412], ["P", 0.8774, 0.123, 0.4249], ["P", 0.6177, 0.8838, 0.4234], ["P", 0.8819, 0.6158, 0.4215], ["In", 0.9971, 0.2475, 0.3743], ["In", 0.246, 0.9975, 0.372], ["In", 0.0059, 0.7515, 0.3764], ["In", 0.2485, 0.5061, 0.3724], ["In", 0.5017, 0.2504, 0.37], ["In", 0.7524, 0.0013, 0.3752], ["In", 0.5039, 0.755, 0.3728], ["In", 0.7575, 0.5056, 0.3707], ["P", 0.125, 0.125, 0.3254], ["P", 0.375, 0.375, 0.3254], ["P", 0.125, 0.625, 0.3254], ["P", 0.375, 0.875, 0.3254], ["P", 0.625, 0.125, 0.3254], ["P", 0.875, 0.375, 0.3254], ["P", 0.625, 0.625, 0.3254], ["P", 0.875, 0.875, 0.3254], ["In", 0.0, 0.0, 0.2789], ["In", 0.25, 0.25, 0.2789], ["In", 0.0, 0.5, 0.2789], ["In", 0.25, 0.75, 0.2789], ["In", 0.5, 0.0, 0.2789], ["In", 0.75, 0.25, 0.2789], ["In", 0.5, 0.5, 0.2789], ["In", 0.75, 0.75, 0.2789], ["P", 0.125, 0.375, 0.2324], ["P", 0.375, 0.125, 0.2324], ["P", 0.125, 0.875, 0.2324], ["P", 0.375, 0.625, 0.2324], ["P", 0.625, 0.375, 0.2324], ["P", 0.875, 0.125, 0.2324], ["P", 0.625, 0.875, 0.2324], ["P", 0.875, 0.625, 0.2324], ["In", 0.0, 0.25, 0.1859], ["In", 0.25, 0.0, 0.1859], ["In", 0.0, 0.75, 0.1859], ["In", 0.25, 0.5, 0.1859], ["In", 0.5, 0.25, 0.1859], ["In", 0.75, 0.0, 0.1859], ["In", 0.5, 0.75, 0.1859], ["In", 0.75, 0.5, 0.1859], ["P", 0.125, 0.125, 0.1395], ["P", 0.375, 0.375, 0.1395], ["P", 0.125, 0.625, 0.1395], ["P", 0.375, 0.875, 0.1395], ["P", 0.625, 0.125, 0.1395], ["P", 0.875, 0.375, 0.1395], ["P", 0.625, 0.625, 0.1395], ["P", 0.875, 0.875, 0.1395], ["In", 0.9987, 0.0011, 0.0906], ["In", 0.2534, 0.2481, 0.0913], ["In", 0.0051, 0.4955, 0.0917], ["In", 0.2472, 0.7515, 0.0941], ["In", 0.5009, 0.9999, 0.0942], ["In", 0.7603, 0.242, 0.0922], ["In", 0.5045, 0.4959, 0.0951], ["In", 0.7543, 0.749, 0.0916], ["P", 0.1305, 0.3708, 0.0425], ["P", 0.3869, 0.1252, 0.0439], ["P", 0.1288, 0.8766, 0.0452], ["P", 0.3698, 0.6165, 0.0541], ["P", 0.646, 0.3857, 0.0526], ["P", 0.8785, 0.1211, 0.0395], ["P", 0.627, 0.8827, 0.0463], ["P", 0.8864, 0.6258, 0.0448], ["In", 0.0085, 0.2519, 0.9911], ["In", 0.2639, 0.9913, 0.0002], ["In", 0.0249, 0.7348, 0.9974], ["In", 0.2642, 0.4958, 0.9985], ["In", 0.527, 0.2602, 0.0066], ["In", 0.7284, 0.0172, 0.9922], ["In", 0.4935, 0.7459, 0.0121], ["In", 0.7604, 0.5054, 0.9959], ["Ti", 0.9063, 0.8233, 0.5415], ["O", 0.3579, 0.8214, 0.9766], ["O", 0.7539, 0.0442, 0.8971], ["O", 0.6072, 0.3447, 0.7349], ["O", 0.9536, 0.2334, 0.6525], ["O", 0.2259, 0.6425, 0.7606], ["Ti", 0.0351, 0.7996, 0.8871], ["O", 0.3152, 0.8262, 0.8055], ["O", 0.2224, 0.3165, 0.5186], ["Ti", 0.3538, 0.0846, 0.7342], ["O", 0.302, 0.4605, 0.6518], ["O", 0.9748, 0.5676, 0.7978], ["O", 0.0099, 0.7497, 0.7474], ["O", 0.9412, 0.4365, 0.8615], ["O", 0.2475, 0.9908, 0.8675], ["O", 0.0464, 0.4355, 0.6127], ["Ti", 0.2736, 0.286, 0.8544], ["Ti", 0.2906, 0.5094, 0.7806], ["O", 0.7851, 0.2506, 0.7136], ["O", 0.0461, 0.0188, 0.6267], ["Ti", 0.6672, 0.8372, 0.5971], ["Ti", 0.3706, 0.5441, 0.8833], ["O", 0.8709, 0.7506, 0.8704], ["O", 0.2957, 0.4059, 0.887], ["O", 0.3572, 0.5772, 0.8263], ["O", 0.8855, 0.9634, 0.7632], ["O", 0.0717, 0.3654, 0.9415], ["O", 0.9235, 0.4193, 0.7199], ["O", 0.664, 0.5239, 0.5782], ["Ti", 0.4731, 0.3483, 0.7706], ["Ti", 0.7, 0.4274, 0.838], ["O", 0.1319, 0.1141, 0.5148], ["O", 0.5223, 0.5775, 0.6643], ["Ti", 0.4449, 0.4886, 0.631], ["Ti", 0.7969, 0.7545, 0.926], ["O", 0.4134, 0.5697, 0.5838], ["Ti", 0.1441, 0.0585, 0.915], ["Ti", 0.9253, 0.594, 0.8513], ["O", 0.1342, 0.4555, 0.7707], ["O", 0.3821, 0.1307, 0.515], ["O", 0.8086, 0.7106, 0.7015], ["O", 0.7914, 0.6176, 0.9457], ["O", 0.7506, 0.58, 0.845], ["O", 0.7185, 0.3311, 0.8815], ["O", 0.5147, 0.512, 0.8941], ["O", 0.6159, 0.3467, 0.5293], ["Ti", 0.3979, 0.0383, 0.8926], ["O", 0.3475, 0.7118, 0.8883], ["O", 0.5338, 0.0306, 0.9208], ["O", 0.8895, 0.8633, 0.4841], ["Ti", 0.0689, 0.0668, 0.5714], ["O", 0.5727, 0.7567, 0.5641], ["O", 0.2648, 0.6827, 0.5233], ["O", 0.5921, 0.1573, 0.4885], ["O", 0.7991, 0.3931, 0.7939], ["Ti", 0.6648, 0.3692, 0.5837], ["O", 0.9932, 0.2616, 0.7707], ["O", 0.2999, 0.041, 0.9389], ["O", 0.1304, 0.332, 0.6849], ["O", 0.147, 0.1951, 0.8896], ["O", 0.3746, 0.2436, 0.6587], ["Ti", 0.4196, 0.7742, 0.839], ["O", 0.7057, 0.7072, 0.6356], ["O", 0.1697, 0.6469, 0.9768], ["O", 0.4246, 0.3541, 0.4787], ["O", 0.4071, 0.2715, 0.5704], ["Ti", 0.0331, 0.5936, 0.5787], ["Ti", 0.7424, 0.2894, 0.9372], ["O", 0.8334, 0.8384, 0.5962], ["O", 0.9371, 0.6386, 0.6233], ["Ti", 0.9844, 0.2822, 0.7068], ["O", 0.2321, 0.1089, 0.697], ["Ti", 0.7388, 0.9968, 0.7865], ["Ti", 0.0117, 0.3989, 0.8006], ["O", 0.576, 0.6082, 0.9836], ["O", 0.3805, 0.1784, 0.8691], ["O", 0.4524, 0.0569, 0.6009], ["Ti", 0.952, 0.3081, 0.6025], ["Ti", 0.4758, 0.2076, 0.6166], ["Ti", 0.6997, 0.7386, 0.8317], ["O", 0.3292, 0.3453, 0.8046], ["O", 0.8098, 0.356, 0.5998], ["O", 0.6581, 0.7729, 0.8899], ["O", 0.8495, 0.3496, 0.9723], ["O", 0.9092, 0.2192, 0.9056], ["Ti", 0.3024, 0.676, 0.5763], ["Ti", 0.1521, 0.486, 0.6526], ["Ti", 0.8734, 0.8105, 0.7399], ["Ti", 0.6483, 0.6367, 0.5411], ["O", 0.9737, 0.19, 0.5686], ["O", 0.3944, 0.9029, 0.5067], ["Ti", 0.0287, 0.3214, 0.8926], ["Ti", 0.6375, 0.197, 0.7213], ["O", 0.9872, 0.1116, 0.7152], ["Ti", 0.7703, 0.4008, 0.7366], ["Ti", 0.9729, 0.0968, 0.7754], ["O", 0.9834, 0.9656, 0.5424], ["Ti", 0.0832, 0.6123, 0.7484], ["O", 0.6702, 0.9749, 0.573], ["O", 0.2325, 0.0099, 0.5706], ["O", 0.0887, 0.0435, 0.8002], ["O", 0.4036, 0.4687, 0.7457], ["O", 0.0973, 0.5749, 0.6927], ["Ti", 0.6336, 0.9339, 0.8936], ["O", 0.1876, 0.2034, 0.6019], ["Ti", 0.665, 0.066, 0.6208], ["O", 0.8594, 0.1011, 0.8203], ["Ti", 0.4908, 0.2597, 0.5172], ["O", 0.6639, 0.1221, 0.7718], ["Ti", 0.5712, 0.8981, 0.7026], ["O", 0.3537, 0.5725, 0.9454], ["O", 0.6873, 0.9205, 0.8334], ["O", 0.0936, 0.8391, 0.8378], ["O", 0.1772, 0.6079, 0.6053], ["O", 0.4426, 0.967, 0.7177], ["Ti", 0.8597, 0.7495, 0.6465], ["O", 0.6027, 0.6076, 0.4887], ["O", 0.8521, 0.3497, 0.4966], ["O", 0.7915, 0.7609, 0.786], ["O", 0.4225, 0.3915, 0.9826], ["O", 0.5647, 0.7498, 0.7134], ["O", 0.4545, 0.2026, 0.7472], ["O", 0.1608, 0.8294, 0.9246], ["O", 0.5654, 0.3959, 0.8141], ["O", 0.5462, 0.3691, 0.6248], ["Ti", 0.5121, 0.4971, 0.9531], ["Ti", 0.2538, 0.1922, 0.5449], ["Ti", 0.9401, 0.0331, 0.6655], ["O", 0.7122, 0.8863, 0.9486], ["O", 0.7064, 0.529, 0.7187], ["O", 0.6902, 0.9277, 0.7362], ["O", 0.049, 0.6434, 0.8806], ["O", 0.9165, 0.8821, 0.6801], ["Ti", 0.8856, 0.0833, 0.8771], ["O", 0.6651, 0.1782, 0.9702], ["O", 0.5883, 0.1352, 0.671], ["O", 0.7806, 0.7139, 0.5278], ["Ti", 0.2714, 0.7326, 0.9421], ["O", 0.349, 0.818, 0.5917], ["O", 0.5549, 0.7229, 0.8157], ["Ti", 0.6488, 0.6438, 0.6873], ["O", 0.6142, 0.9142, 0.6458], ["O", 0.471, 0.9078, 0.8643], ["Ti", 0.2261, 0.2193, 0.6584], ["O", 0.113, 0.3385, 0.8388], ["O", 0.641, 0.4011, 0.9548], ["O", 0.1048, 0.1001, 0.9686], ["O", 0.0048, 0.9909, 0.8938], ["Ti", 0.3682, 0.9549, 0.566], ["O", 0.0081, 0.5135, 0.5335], ["O", 0.8047, 0.065, 0.641], ["O", 0.6299, 0.1993, 0.5929], ["O", 0.9409, 0.7997, 0.9454], ["O", 0.0224, 0.7352, 0.552], ["Ti", 0.2069, 0.9397, 0.8169], ["O", 0.2952, 0.0406, 0.7816]]}, "structure_after_r2scan": {"lattice_angstrom": [[11.81, 0.0, 0.0], [0.0, 11.81, 0.0], [0.0, 0.0, 31.757]], "sites_fractional": [["In", 0.9969, 0.9927, 0.4704], ["In", 0.2496, 0.2598, 0.4589], ["In", 0.9577, 0.454, 0.4765], ["In", 0.2861, 0.7811, 0.4671], ["In", 0.4831, 0.0154, 0.4654], ["In", 0.7378, 0.2433, 0.4633], ["In", 0.5017, 0.4905, 0.4556], ["In", 0.7307, 0.7425, 0.4667], ["P", 0.1095, 0.3829, 0.4211], ["P", 0.3626, 0.1245, 0.4136], ["P", 0.1276, 0.8714, 0.4233], ["P", 0.3711, 0.6273, 0.4185], ["P", 0.63, 0.3708, 0.4123], ["P", 0.8735, 0.115, 0.4213], ["P", 0.6124, 0.8777, 0.4222], ["P", 0.8697, 0.6129, 0.4262], ["In", 0.9959, 0.2459, 0.374], ["In", 0.2408, 0.9927, 0.371], ["In", 0.9962, 0.7426, 0.3769], ["In", 0.2437, 0.4993, 0.3729], ["In", 0.4969, 0.2472, 0.3704], ["In", 0.7471, 0.9948, 0.3739], ["In", 0.4995, 0.7493, 0.3721], ["In", 0.755, 0.5031, 0.3716], ["P", 0.125, 0.125, 0.3254], ["P", 0.375, 0.375, 0.3254], ["P", 0.125, 0.625, 0.3254], ["P", 0.375, 0.875, 0.3254], ["P", 0.625, 0.125, 0.3254], ["P", 0.875, 0.375, 0.3254], ["P", 0.625, 0.625, 0.3254], ["P", 0.875, 0.875, 0.3254], ["In", 0.0, 0.0, 0.2789], ["In", 0.25, 0.25, 0.2789], ["In", 0.0, 0.5, 0.2789], ["In", 0.25, 0.75, 0.2789], ["In", 0.5, 0.0, 0.2789], ["In", 0.75, 0.25, 0.2789], ["In", 0.5, 0.5, 0.2789], ["In", 0.75, 0.75, 0.2789], ["P", 0.125, 0.375, 0.2324], ["P", 0.375, 0.125, 0.2324], ["P", 0.125, 0.875, 0.2324], ["P", 0.375, 0.625, 0.2324], ["P", 0.625, 0.375, 0.2324], ["P", 0.875, 0.125, 0.2324], ["P", 0.625, 0.875, 0.2324], ["P", 0.875, 0.625, 0.2324], ["In", 0.0, 0.25, 0.1859], ["In", 0.25, 0.0, 0.1859], ["In", 0.0, 0.75, 0.1859], ["In", 0.25, 0.5, 0.1859], ["In", 0.5, 0.25, 0.1859], ["In", 0.75, 0.0, 0.1859], ["In", 0.5, 0.75, 0.1859], ["In", 0.75, 0.5, 0.1859], ["P", 0.125, 0.125, 0.1395], ["P", 0.375, 0.375, 0.1395], ["P", 0.125, 0.625, 0.1395], ["P", 0.375, 0.875, 0.1395], ["P", 0.625, 0.125, 0.1395], ["P", 0.875, 0.375, 0.1395], ["P", 0.625, 0.625, 0.1395], ["P", 0.875, 0.875, 0.1395], ["In", 0.9972, 0.0021, 0.0902], ["In", 0.2519, 0.2493, 0.0911], ["In", 0.0031, 0.4973, 0.0913], ["In", 0.2458, 0.7526, 0.0939], ["In", 0.5, 0.0003, 0.0934], ["In", 0.7592, 0.2432, 0.0916], ["In", 0.5035, 0.4967, 0.0947], ["In", 0.7532, 0.7496, 0.0911], ["P", 0.1273, 0.3712, 0.0417], ["P", 0.3839, 0.1258, 0.0429], ["P", 0.127, 0.8773, 0.0443], ["P", 0.3652, 0.6147, 0.0532], ["P", 0.6439, 0.3859, 0.051], ["P", 0.8767, 0.1215, 0.0378], ["P", 0.6249, 0.8816, 0.0444], ["P", 0.8832, 0.6259, 0.0432], ["In", 0.0062, 0.2524, 0.9897], ["In", 0.2578, 0.9953, 0.9987], ["In", 0.0228, 0.7365, 0.9965], ["In", 0.259, 0.4958, 0.9971], ["In", 0.5237, 0.26, 0.0054], ["In", 0.725, 0.0177, 0.991], ["In", 0.4878, 0.7446, 0.0113], ["In", 0.7542, 0.5069, 0.9943], ["Ti", 0.8966, 0.8129, 0.5384], ["O", 0.354, 0.819, 0.9744], ["O", 0.7515, 0.051, 0.8941], ["O", 0.6141, 0.3403, 0.733], ["O", 0.957, 0.2784, 0.643], ["O", 0.2295, 0.6354, 0.7587], ["Ti", 0.0337, 0.7979, 0.8841], ["O", 0.3126, 0.8178, 0.8043], ["O", 0.2165, 0.2975, 0.521], ["Ti", 0.3583, 0.0798, 0.7322], ["O", 0.3252, 0.4707, 0.6362], ["O", 0.9778, 0.5623, 0.7943], ["O", 0.015, 0.7409, 0.7447], ["O", 0.9448, 0.4353, 0.8581], ["O", 0.2445, 0.9926, 0.8638], ["O", 0.0675, 0.4412, 0.6116], ["Ti", 0.2731, 0.2809, 0.8523], ["Ti", 0.2931, 0.5023, 0.7785], ["O", 0.7936, 0.2577, 0.7072], ["O", 0.0542, 0.0255, 0.6196], ["Ti", 0.679, 0.8349, 0.5887], ["Ti", 0.3656, 0.5413, 0.8819], ["O", 0.8717, 0.7496, 0.8677], ["O", 0.2916, 0.4014, 0.8847], ["O", 0.3567, 0.5702, 0.8244], ["O", 0.881, 0.9705, 0.7499], ["O", 0.0699, 0.361, 0.9396], ["O", 0.9253, 0.4258, 0.7198], ["O", 0.6291, 0.5186, 0.5812], ["Ti", 0.4762, 0.342, 0.7689], ["Ti", 0.7001, 0.431, 0.8355], ["O", 0.1172, 0.0994, 0.5053], ["O", 0.5285, 0.5808, 0.6573], ["Ti", 0.471, 0.4942, 0.6186], ["Ti", 0.797, 0.754, 0.9234], ["O", 0.4314, 0.5885, 0.5691], ["Ti", 0.1429, 0.0553, 0.9131], ["Ti", 0.9283, 0.5907, 0.8475], ["O", 0.1389, 0.4478, 0.7672], ["O", 0.3929, 0.119, 0.5173], ["O", 0.8065, 0.7175, 0.6985], ["O", 0.7856, 0.6177, 0.9433], ["O", 0.7531, 0.5843, 0.8396], ["O", 0.7207, 0.337, 0.8792], ["O", 0.5095, 0.5117, 0.8926], ["O", 0.6153, 0.3464, 0.5265], ["Ti", 0.3959, 0.0353, 0.8905], ["O", 0.3467, 0.709, 0.8863], ["O", 0.5322, 0.0283, 0.9189], ["O", 0.8697, 0.8524, 0.4828], ["Ti", 0.0664, 0.0684, 0.5597], ["O", 0.5477, 0.7774, 0.5692], ["O", 0.2506, 0.6832, 0.5181], ["O", 0.5932, 0.1506, 0.4847], ["O", 0.7967, 0.3943, 0.7915], ["Ti", 0.6661, 0.359, 0.5807], ["O", 0.9865, 0.2563, 0.7686], ["O", 0.2983, 0.0355, 0.9365], ["O", 0.1563, 0.3373, 0.6806], ["O", 0.1483, 0.193, 0.8874], ["O", 0.3771, 0.2302, 0.6593], ["Ti", 0.4203, 0.7722, 0.838], ["O", 0.7119, 0.7054, 0.6302], ["O", 0.1655, 0.6476, 0.9746], ["O", 0.4183, 0.3408, 0.4785], ["O", 0.4162, 0.2707, 0.5705], ["Ti", 0.036, 0.5868, 0.5782], ["Ti", 0.7371, 0.2904, 0.9354], ["O", 0.8502, 0.8404, 0.5961], ["O", 0.9444, 0.6316, 0.6221], ["Ti", 0.9542, 0.2805, 0.6972], ["O", 0.229, 0.1043, 0.7007], ["Ti", 0.7425, 0.992, 0.7822], ["Ti", 0.013, 0.3926, 0.7965], ["O", 0.5708, 0.6071, 0.9819], ["O", 0.3817, 0.1763, 0.8677], ["O", 0.4524, 0.0561, 0.5981], ["Ti", 0.9619, 0.3373, 0.585], ["Ti", 0.485, 0.1984, 0.6196], ["Ti", 0.7006, 0.7451, 0.8289], ["O", 0.3334, 0.336, 0.8019], ["O", 0.8136, 0.3718, 0.5905], ["O", 0.6598, 0.7749, 0.8865], ["O", 0.845, 0.3481, 0.9694], ["O", 0.9116, 0.2187, 0.9002], ["Ti", 0.2998, 0.6822, 0.5696], ["Ti", 0.1745, 0.4749, 0.6509], ["Ti", 0.8846, 0.8094, 0.736], ["Ti", 0.5872, 0.6368, 0.5484], ["O", 0.9818, 0.2, 0.5633], ["O", 0.3883, 0.8977, 0.5024], ["Ti", 0.0311, 0.3189, 0.8898], ["Ti", 0.6411, 0.1936, 0.7202], ["O", 0.9918, 0.1199, 0.7053], ["Ti", 0.7718, 0.4083, 0.7344], ["Ti", 0.9773, 0.0949, 0.7677], ["O", 0.9815, 0.9511, 0.5388], ["Ti", 0.0893, 0.6019, 0.7442], ["O", 0.6907, 0.9775, 0.568], ["O", 0.2345, 0.0276, 0.5649], ["O", 0.0969, 0.0319, 0.7864], ["O", 0.4056, 0.4599, 0.7431], ["O", 0.1157, 0.5719, 0.6888], ["Ti", 0.6356, 0.9371, 0.8917], ["O", 0.1942, 0.2098, 0.6027], ["Ti", 0.685, 0.0632, 0.6167], ["O", 0.8745, 0.081, 0.8163], ["Ti", 0.4956, 0.2499, 0.5147], ["O", 0.6895, 0.1323, 0.7706], ["Ti", 0.5673, 0.9045, 0.6945], ["O", 0.3469, 0.5691, 0.9433], ["O", 0.6854, 0.9244, 0.831], ["O", 0.0903, 0.8432, 0.8349], ["O", 0.179, 0.6208, 0.5986], ["O", 0.4314, 0.9654, 0.7056], ["Ti", 0.8658, 0.7465, 0.643], ["O", 0.5868, 0.6135, 0.4921], ["O", 0.8507, 0.3341, 0.4955], ["O", 0.7912, 0.7849, 0.782], ["O", 0.4176, 0.3907, 0.9813], ["O", 0.5654, 0.7562, 0.7062], ["O", 0.4701, 0.1929, 0.7447], ["O", 0.1593, 0.8311, 0.9216], ["O", 0.5658, 0.3962, 0.8116], ["O", 0.5521, 0.359, 0.6252], ["Ti", 0.5064, 0.4958, 0.9518], ["Ti", 0.2773, 0.1957, 0.5526], ["Ti", 0.9565, 0.019, 0.6602], ["O", 0.7156, 0.8896, 0.9452], ["O", 0.7043, 0.534, 0.7161], ["O", 0.6655, 0.9484, 0.7334], ["O", 0.0524, 0.643, 0.8761], ["O", 0.9367, 0.8694, 0.6759], ["Ti", 0.8865, 0.0813, 0.8738], ["O", 0.6615, 0.1783, 0.9685], ["O", 0.5973, 0.1352, 0.667], ["O", 0.7396, 0.7361, 0.5371], ["Ti", 0.2673, 0.7324, 0.9402], ["O", 0.3285, 0.827, 0.585], ["O", 0.5568, 0.7235, 0.8135], ["Ti", 0.6519, 0.6489, 0.6826], ["O", 0.6332, 0.9182, 0.6405], ["O", 0.4688, 0.9063, 0.862], ["Ti", 0.2264, 0.2103, 0.6593], ["O", 0.1141, 0.3317, 0.8348], ["O", 0.6347, 0.3996, 0.9526], ["O", 0.1056, 0.0988, 0.9665], ["O", 0.0027, 0.9897, 0.8924], ["Ti", 0.3672, 0.9598, 0.5598], ["O", 0.9946, 0.4675, 0.5418], ["O", 0.823, 0.069, 0.6385], ["O", 0.6384, 0.1959, 0.5894], ["O", 0.9417, 0.7959, 0.9426], ["O", 0.9978, 0.7008, 0.5399], ["Ti", 0.2089, 0.9355, 0.8134], ["O", 0.3123, 0.0321, 0.781]]}, "definitions": "The barrier for holes is the channel's valence edge less the insulator's, and that for electrons is the insulator's conduction edge less the channel's. By our own rule, the glass's valence edge passes over one filled level for every 20 anions, which in oxides usually puts it 0.2 to 0.7 eV under the highest, and with nitrogen can put it further. Its conduction edge passes over up to as many empty levels that are spread over fewer than ten atoms.", "run_times": ["r²SCAN and HSE06 on the channel's crystal in our DFT code (8 atoms): 28 s on 16 vCPUs (AMD EPYC).", "melt, quench and vibrations of the glass with PET-MAD, 6 runs (105 atoms): 1,273 to 3,228 s each on 4 vCPUs (AMD EPYC, Intel Xeon).", "r²SCAN relaxation of the glass in our DFT code, 6 runs (105 atoms): 143 to 1,404 s each on 16 vCPUs (AMD EPYC, Intel Xeon).", "levels of the glass in our DFT code, once with HSE06 and twice with dielectric-dependent PBE0, 6 runs (105 atoms): 282 to 732 s each on 16 vCPUs (AMD EPYC).", "melt and quench of the insulator on the channel with PET-MAD, 10 runs (244 atoms): 1,035 to 1,483 s each on 16 vCPUs (AMD EPYC).", "r²SCAN relaxation of the stack in our DFT code, 10 runs (244 atoms): 251 to 513 s each on 16 vCPUs (AMD EPYC, Intel Xeon)."]}